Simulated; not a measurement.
{"formula": "SrFeF5", "space_group": "P2_1/c", "property": "magnetocrystalline anisotropy and orbital moments", "method": {"name": "r²SCAN with spin–orbit coupling, in the projected form, by second variation, without the spins' canting", "program": "dft", "known_error": "On insulators with first-row d³ or high-spin d⁵ ions in our tests, it missed the measured anisotropy by up to 0.35 meV per magnetic atom. On eight of those in the DFT code, second variation missed by up to 0.13 meV, which was half of that crystal's measured value, and gave the wrong sign for one with a tiny anisotropy. r²SCAN has no unique form for spins that can tilt. On 60 random magnets with small cells, in the DFT code but with older PAW data and coarser k-meshes, the spin–orbit part in its multicollinear form, which we trust less, differed from the projected form's by a median of 21%, and had the other sign for 6."}, "notes": ["These values belong to the calculated collinear order, which may well not be the real one, and another order would have others.", "The anisotropy is for 0 K, and includes the dipolar energy. We haven't tested the orbital moments against measurements.", "The remaining notes are on the crystal's structure and ground state.", "In our tests on five chlorides and bromides, the gap in r²SCAN with a U was up to 1.5 eV too narrow. We have tested no fluoride, whose gap may be several eV too narrow.", "r²SCAN+U can choose the wrong magnetic order, or give one to a crystal that really has none."], "caution": "Some of these results are doubtful; see the notes after them.", "values": {"anisotropy_constant_MJ_per_m3": 0.051, "anisotropy_energy_meV_per_magnetic_atom": 0.03, "easy_axis": "[1 0 −0.45]", "hard_axis": "b", "direction_is_clear_of_the_known_error": false, "orbital_moments_μB": {"spins along [1 0 −0.45]": {"Fe1": 0.012, "Fe2": 0.012}, "spins along [1 0 0.51]": {"Fe1": 0.012, "Fe2": 0.012}}}, "structure": {"cell": {"a": 7.048, "b": 7.271, "c": 14.697, "beta": 95.29}, "sites": [["Sr", "4e", 0.0003, 0.1526, 0.1381], ["Sr", "4e", 0.3095, 0.1555, 0.4134], ["Fe", "4e", 0.1893, 0.6829, 0.1247], ["Fe", "4e", 0.4933, 0.6186, 0.3384], ["F", "4e", 0.0036, 0.0117, 0.6081], ["F", "4e", 0.0288, 0.6912, 0.7062], ["F", "4e", 0.0412, 0.6755, 0.5338], ["F", "4e", 0.304, 0.0029, 0.9048], ["F", "4e", 0.3133, 0.1614, 0.2432], ["F", "4e", 0.3167, 0.197, 0.0685], ["F", "4e", 0.3167, 0.5526, 0.2291], ["F", "4e", 0.3428, 0.6687, 0.8499], ["F", "4e", 0.3493, 0.5782, 0.0405], ["F", "4e", 0.3927, 0.6348, 0.6464]], "relaxed_in": "r²SCAN+U (U = 2.5 eV on Fe)", "starting_structure": "a measured one from the Crystallography Open Database"}, "ground_state": {"method": "r²SCAN+U", "program": "dft", "energy_above_hull_meV_per_atom": 0, "magnetic_order": "antiferromagnetic"}, "notes_on_the_results": {"notes": ["In the calculated order, spins are opposed in all of the Fe1–Fe2 pairs at 3.66 Å and in all at 3.89 Å. An element's sites are numbered as they come in the structure. The real crystal's pattern can be another.", "Spin–orbit coupling is added to the collinear state by second variation. In r²SCAN the spin moments within atomic spheres are Fe1 ±3.99, Fe2 ±3.97, F1 ±0.10, F2 ±0.10, F3 ±0.11, F4 ±0.10, F5 ±0.11, F6 ±0.12, F8 ±0.14, F9 ±0.11 μB. This calculation leaves out the U, so its moments and gap differ from the ground state's. Without spin–orbit coupling, and on a rough k-mesh, the gap is about 2.8 eV.", "The easiest direction comes out as [1 0 −0.45]. Spins along [1 0 0.51] cost 0.0297 meV per magnetic atom more, and along b, the hardest, 0.0381. The barrier between the first two is K = 0.051 MJ/m³. K is less than semilocal functionals usually miss by in an insulator, so which direction is easier isn't settled.", "In meV per magnetic atom, the energy along [1 0 0.51] less that along [1 0 −0.45] is made of −0.015 from spin–orbit coupling in second variation and +0.044 from the dipolar fields between the atoms (without a sample's shape). Half the change in each element's spin–orbit energy is Sr +0.003, Fe −0.011, F −0.005. That splits what two elements cause together equally between them, and would add up to the first part if second order were exact.", "Orbital moments are means over a site's atoms, projected on orthogonalised (Löwdin) atomic orbitals, in second variation, and positive where parallel to the atom's spin.", "The dipolar part is summed over the spin density of the run without spin–orbit coupling. It leaves out each atom's field on itself, taking an atom to be all the points that lie nearest to it. With touching spheres as the atoms, it would be +0.043 meV per magnetic atom, in place of +0.044.", "In its projected form, r²SCAN sees the spin density only along the direction that is being tested, so a tilt of the spins away from that direction has no exchange field. Symmetry lets the spins cant when they lie along some of these directions. The projected form leaves out the energy of that canting, which can exceed the whole anisotropy, and reverse its sign. Second variation in the multicollinear form, which includes canting but can also give an ion a false anisotropy, above all one of spin ½, would make the whole energy along [1 0 0.51] less that along [1 0 −0.45] +0.0197 meV per magnetic atom, in place of +0.0297, and [1 0 −0.16] the easiest direction.", "The finest k-mesh has 144 points, with a smearing of 0.05 eV. The directions are compared by their free energies at that smearing. The PAW data and the cutoff, of 627 eV, are the defaults of the DFT code."]}, "run_times": {"this_property": ["r²SCAN single point (56 atoms, 18 k-points, spin-polarised): 71 s on 16 vCPUs (Intel Xeon).", "NumPy and SciPy, dipolar sum over the spin density: 67 s on 16 vCPUs (Intel Xeon).", "r²SCAN single point with force-theorem magnetic anisotropy, continued from the converged state, 3 runs (56 atoms, 18 k-points, spin-polarised): from 4.2 min to 18 min (144-point k-mesh for the non-self-consistent bands) on 16 vCPUs (Intel Xeon), summing to 35 min.", "Together these used 10 vCPU-hours."]}}